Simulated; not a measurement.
{"material": "Cd(0001) on TaN(10−11) (ε-TaN structure)", "family": "metal films on conducting carbides and nitrides", "design": {"metal": "Cd(0001)", "substrate": "epsilon-TaN(10-11)"}, "interface": "Cd(0001) on TaN(10−11) (ε-TaN structure)", "metal_structure": "hcp", "model": "A clean film on a clean face, at 0 K. It is strained to a common cell with at least six of its atoms to a layer, and never to a smaller one or a multiple of that, even where the two lattices match, so it usually meets the face at many different sites. The work of adhesion is the work to part them, or twice the metal's surface energy if that is less. The contact angle follows from it by the Young–Dupré equation.", "method": "r²SCAN+rVV10 with PAW at 450 eV, in the DFT code. The learned potential PET-MAD searched for the face's reconstruction and the film's placing, and DFT relaxed the lowest that it found, with the ceramic's lower half held and the film's outer layers rigid. There is no dipole correction. Each material's crystal and surface energy, and an insulator's band edges, were calculated once beforehand, and aren't among this design's timed runs.", "check_against_measurements": {"summary": "The work of adhesion was compared with published wetting, mostly read at second hand (Samsonov 1980, Xiao 1996, Nicholas 1998, Frage 2002, and others). Nearly all is of liquid drops, whose works were divided by 0.78, the median ratio of the liquids' measured tensions to the calculated surface energies. Only six pairs on these crystals were scored, too few for a verdict. Changes between Ag, Cu, Co and Ni on TiN were 0.89 J/m² off, against 1.68 for predicting none. The one change of substrate was 2.7 J/m² off, against a single doubtful angle for Co on ZrN, so the least change is supported only for a change of metal. On TiN and TiC, Ag, Cu, Co and Sn came out 0.5 to 1.2 J/m² too high. Pairs that reacted in the laboratory or were disputed were left out, though some are allowed here, such as Co on TiC. The angle was not scored, and the height is unchecked. Those six are all on the rock salt structure. Two that were found later, Cu on Mo₂C and Ag on Ti₂SnC, were missed by 0.1 and 0.2 J/m². The second was calculated to wet fully, so its value is just twice silver's surface energy. The other structures are unchecked, as are films of Sb, Bi and compounds.", "properties": {"work of adhesion": {"bar": "missed, with an error in a change of 1.30 J/m² where at most 0.45 was allowed, on 4 independent changes where 8 were needed", "least_change_taken_as_resolved": "1.5 J/m²"}}}, "work_of_adhesion_J_per_m2": 0.92, "work_to_part_J_per_m2": 1.51, "work_to_part_before_sides_relax_J_per_m2": 1.83, "work_to_part_by_PET_MAD_J_per_m2": 0.98, "given_back_as_sides_relax_J_per_m2": {"film": 0.2, "ceramic": 0.12}, "contact_angle_degrees": 0, "metal_surface_energy_J_per_m2": 0.46, "ceramic_surface_energy_mean_of_both_faces_J_per_m2": 2.94, "first_layer_above_highest_ceramic_atom_angstrom": 2.07, "first_layer_to_nearest_ceramic_atom": {"Cd–N": {"least_angstrom": 2.4, "mean_angstrom": 2.94, "film_atoms": 11, "film_atoms_near_the_least": 4, "near_means_within_angstrom": 0.35}, "Cd–Ta": {"least_angstrom": 2.96, "mean_angstrom": 3.15, "film_atoms": 11, "film_atoms_near_the_least": 9, "near_means_within_angstrom": 0.35}}, "in_the_top_angstrom_of_a_cell_of_the_bare_face": "2 N and 2 Ta", "area_angstrom2": 83.3, "film_principal_strains": [0.0091, -0.017], "angle_as_laid_between_film_shortest_in_plane_bond_and_face_shortest_repeat_degrees": 29.4, "k_mesh": [5, 2, 1], "crystals": ["TaN is indexed in P-62m, with a = 5.189 Å, c = 2.904 Å, as DFT relaxed it. It started from the Crystallography Open Database's entry 2106407, which PET-MAD relaxed first."], "structure_relaxed_by_PET_MAD": {"cell_angstrom": [[-2.264, 4.669, 0.0], [-15.575, -4.669, 0.0], [0.0, 0.0, 30.723]], "elements": ["N", "N", "N", "Ta", "Ta", "Ta", "Ta", "Ta", "Ta", "N", "N", "N", "Ta", "Ta", "Ta", "N", "N", "N", "N", "N", "N", "Ta", "Ta", "Ta", "Ta", "Ta", "Ta", "N", "N", "N", "Ta", "Ta", "Ta", "N", "N", "N", "N", "N", "N", "Ta", "Ta", "Ta", "Ta", "Ta", "Ta", "N", "N", "N", "Ta", "Ta", "Ta", "N", "N", "N", "N", "N", "N", "Ta", "Ta", "Ta", "Ta", "Ta", "Ta", "N", "N", "N", "Ta", "Ta", "Ta", "N", "N", "N", "Cd", "Cd", "Cd", "Cd", "Cd", "Cd", "Cd", "Cd", "Cd", "Cd", "Cd", "Cd", "Cd", "Cd", "Cd", "Cd", "Cd", "Cd", "Cd", "Cd", "Cd", "Cd", "Cd", "Cd", "Cd", "Cd", "Cd", "Cd", "Cd", "Cd", "Cd", "Cd", "Cd", "Cd", "Cd", "Cd", "Cd", "Cd", "Cd", "Cd", "Cd", "Cd", "Cd", "Cd"], "positions_angstrom": [[-6.091, 1.719, 5.5], [-12.038, 1.719, 5.5], [-15.72, -2.95, 5.5], [-2.03, 1.857, 6.058], [-7.976, 1.857, 6.058], [-11.659, -2.812, 6.058], [-5.187, 3.248, 6.386], [-8.869, -1.421, 6.386], [-14.816, -1.421, 6.386], [-3.667, 0.445, 6.328], [-9.614, 0.445, 6.328], [-15.56, 0.445, 6.328], [-5.731, 0.069, 6.712], [-11.678, 0.069, 6.712], [-15.36, -4.6, 6.712], [-3.363, 3.021, 7.314], [-7.045, -1.648, 7.314], [-12.992, -1.648, 7.314], [-1.449, 1.048, 7.854], [-7.396, 1.048, 7.854], [-13.342, 1.048, 7.854], [-3.547, 1.164, 8.384], [-9.494, 1.164, 8.384], [-13.176, -3.505, 8.384], [-6.516, 2.621, 8.793], [-10.199, -2.048, 8.793], [-16.145, -2.048, 8.793], [-5.149, -0.227, 8.791], [-11.096, -0.227, 8.791], [-17.042, -0.227, 8.791], [-3.542, 4.046, 9.193], [-7.224, -0.623, 9.193], [-13.171, -0.623, 9.193], [-4.741, 2.336, 9.752], [-8.424, -2.334, 9.752], [-14.37, -2.334, 9.752], [-2.876, 0.365, 10.297], [-8.818, 0.372, 10.293], [-14.764, 0.366, 10.284], [-4.962, 0.483, 10.865], [-10.905, 0.481, 10.851], [-14.586, -4.194, 10.842], [-1.999, 1.917, 11.262], [-7.954, 1.921, 11.281], [-11.631, -2.75, 11.253], [-2.873, 3.742, 11.257], [-6.556, -0.918, 11.26], [-12.494, -0.923, 11.245], [-4.967, 3.364, 11.671], [-8.651, -1.306, 11.653], [-14.584, -1.309, 11.641], [-6.174, 1.681, 12.227], [-12.123, 1.673, 12.195], [-15.786, -3.007, 12.186], [-4.281, -0.273, 12.792], [-10.223, -0.279, 12.766], [-16.161, -0.293, 12.73], [-2.725, 4.454, 13.302], [-6.451, -0.214, 13.308], [-12.386, -0.213, 13.282], [-3.335, 1.294, 13.722], [-9.308, 1.3, 13.725], [-13.015, -3.39, 13.729], [-4.288, 3.055, 13.696], [-8.004, -1.614, 13.669], [-13.917, -1.606, 13.659], [-6.404, 2.716, 14.12], [-10.071, -1.974, 14.082], [-15.99, -1.978, 14.058], [-1.541, 1.068, 14.514], [-7.52, 1.057, 14.535], [-13.476, 1.063, 14.488], [-11.15, 2.423, 17.002], [-8.702, 0.605, 16.844], [-8.605, 3.55, 16.248], [-13.94, 1.421, 16.829], [-11.389, -0.326, 16.154], [-16.694, 0.036, 16.113], [-16.494, 2.952, 16.587], [-19.367, -1.3, 16.268], [-19.174, 1.804, 16.95], [-21.76, -2.573, 17.245], [-21.789, 0.339, 16.521], [-12.914, 2.445, 19.732], [-10.459, 0.715, 19.582], [-10.214, 3.71, 19.592], [-15.527, 1.172, 19.543], [-13.002, -0.522, 18.957], [-18.045, -0.147, 18.895], [-15.625, -1.76, 19.76], [-20.619, -1.327, 19.804], [-20.523, 1.614, 19.624], [-7.794, 1.992, 19.72], [-23.112, 0.242, 19.38], [-11.169, 2.328, 22.438], [-8.724, 0.63, 22.438], [-8.543, 3.601, 22.438], [-13.795, 1.054, 22.438], [-11.35, -0.644, 22.438], [-16.421, -0.219, 22.438], [-16.24, 2.752, 22.438], [-19.048, -1.493, 22.438], [-18.866, 1.479, 22.438], [-21.674, -2.766, 22.438], [-21.492, 0.205, 22.438], [-12.86, 2.469, 25.223], [-10.415, 0.771, 25.223], [-10.234, 3.742, 25.223], [-15.486, 1.196, 25.223], [-13.041, -0.502, 25.223], [-18.112, -0.078, 25.223], [-15.667, -1.776, 25.223], [-20.738, -1.351, 25.223], [-20.557, 1.62, 25.223], [-7.788, 2.045, 25.223], [-23.183, 0.347, 25.223]]}, "structure_relaxed_by_DFT": {"cell_angstrom": [[-2.264, 4.669, 0.0], [-15.575, -4.669, 0.0], [0.0, 0.0, 30.723]], "elements": ["N", "N", "N", "Ta", "Ta", "Ta", "Ta", "Ta", "Ta", "N", "N", "N", "Ta", "Ta", "Ta", "N", "N", "N", "N", "N", "N", "Ta", "Ta", "Ta", "Ta", "Ta", "Ta", "N", "N", "N", "Ta", "Ta", "Ta", "N", "N", "N", "N", "N", "N", "Ta", "Ta", "Ta", "Ta", "Ta", "Ta", "N", "N", "N", "Ta", "Ta", "Ta", "N", "N", "N", "N", "N", "N", "Ta", "Ta", "Ta", "Ta", "Ta", "Ta", "N", "N", "N", "Ta", "Ta", "Ta", "N", "N", "N", "Cd", "Cd", "Cd", "Cd", "Cd", "Cd", "Cd", "Cd", "Cd", "Cd", "Cd", "Cd", "Cd", "Cd", "Cd", "Cd", "Cd", "Cd", "Cd", "Cd", "Cd", "Cd", "Cd", "Cd", "Cd", "Cd", "Cd", "Cd", "Cd", "Cd", "Cd", "Cd", "Cd", "Cd", "Cd", "Cd", "Cd", "Cd", "Cd", "Cd", "Cd", "Cd", "Cd", "Cd"], "positions_angstrom": [[-6.091, 1.719, 5.5], [-12.038, 1.719, 5.5], [-15.72, -2.95, 5.5], [-2.03, 1.857, 6.058], [-7.976, 1.857, 6.058], [-11.659, -2.812, 6.058], [-5.187, 3.248, 6.386], [-8.869, -1.421, 6.386], [-14.816, -1.421, 6.386], [-3.667, 0.445, 6.328], [-9.614, 0.445, 6.328], [-15.56, 0.445, 6.328], [-5.731, 0.069, 6.712], [-11.678, 0.069, 6.712], [-15.36, -4.6, 6.712], [-3.363, 3.021, 7.314], [-7.045, -1.648, 7.314], [-12.992, -1.648, 7.314], [-1.449, 1.048, 7.854], [-7.396, 1.048, 7.854], [-13.342, 1.048, 7.854], [-3.547, 1.164, 8.384], [-9.494, 1.164, 8.384], [-13.176, -3.505, 8.384], [-6.516, 2.621, 8.793], [-10.199, -2.048, 8.793], [-16.145, -2.048, 8.793], [-5.149, -0.227, 8.791], [-11.096, -0.227, 8.791], [-17.042, -0.227, 8.791], [-3.542, 4.046, 9.193], [-7.224, -0.623, 9.193], [-13.171, -0.623, 9.193], [-4.741, 2.336, 9.752], [-8.424, -2.334, 9.752], [-14.37, -2.334, 9.752], [-2.877, 0.36, 10.282], [-8.819, 0.365, 10.283], [-14.767, 0.358, 10.27], [-4.966, 0.479, 10.85], [-10.905, 0.472, 10.838], [-14.589, -4.2, 10.828], [-1.986, 1.922, 11.226], [-7.939, 1.925, 11.255], [-11.619, -2.748, 11.225], [-2.883, 3.749, 11.228], [-6.566, -0.914, 11.231], [-12.506, -0.918, 11.219], [-4.974, 3.36, 11.66], [-8.654, -1.31, 11.642], [-14.591, -1.312, 11.631], [-6.164, 1.656, 12.21], [-12.112, 1.646, 12.171], [-15.782, -3.029, 12.164], [-4.286, -0.286, 12.752], [-10.221, -0.296, 12.739], [-16.166, -0.312, 12.7], [-2.729, 4.442, 13.282], [-6.447, -0.231, 13.289], [-12.377, -0.23, 13.266], [-3.332, 1.287, 13.671], [-9.306, 1.282, 13.69], [-13.002, -3.403, 13.663], [-4.302, 3.05, 13.65], [-8.007, -1.624, 13.627], [-13.93, -1.622, 13.62], [-6.423, 2.687, 14.094], [-10.074, -2.029, 14.055], [-16.006, -2.017, 14.038], [-1.525, 1.035, 14.493], [-7.499, 1.018, 14.523], [-13.465, 1.018, 14.466], [-11.189, 2.409, 16.964], [-8.748, 0.632, 16.853], [-8.628, 3.582, 16.272], [-13.974, 1.353, 16.79], [-11.397, -0.357, 16.108], [-16.702, 0.08, 16.057], [-16.475, 2.985, 16.574], [-19.318, -1.345, 16.317], [-19.147, 1.755, 16.95], [-21.758, -2.658, 17.149], [-21.749, 0.3, 16.437], [-12.906, 2.444, 19.646], [-10.463, 0.72, 19.515], [-10.224, 3.719, 19.541], [-15.514, 1.15, 19.514], [-13.021, -0.536, 18.979], [-18.036, -0.171, 18.91], [-15.626, -1.799, 19.686], [-20.637, -1.361, 19.686], [-20.529, 1.583, 19.582], [-7.8, 2.003, 19.62], [-23.109, 0.237, 19.296], [-11.17, 2.338, 22.296], [-8.725, 0.64, 22.296], [-8.544, 3.612, 22.296], [-13.796, 1.065, 22.296], [-11.351, -0.633, 22.296], [-16.422, -0.209, 22.296], [-16.241, 2.762, 22.296], [-19.048, -1.482, 22.296], [-18.868, 1.489, 22.296], [-21.675, -2.755, 22.296], [-21.494, 0.216, 22.296], [-12.861, 2.48, 25.081], [-10.416, 0.782, 25.081], [-10.234, 3.753, 25.081], [-15.487, 1.206, 25.081], [-13.042, -0.492, 25.081], [-18.113, -0.067, 25.081], [-15.668, -1.765, 25.081], [-20.739, -1.341, 25.081], [-20.558, 1.631, 25.081], [-7.79, 2.055, 25.081], [-23.184, 0.357, 25.081]]}, "work_of_adhesion_is_capped": "The calculated work to part is larger than the metal's own work of cohesion, so the work of adhesion is the latter. The work to part is the interface's, and a margin of under about 0.1 J/m² doesn't settle which would break first.", "run_times": ["search of a film's placings with PET-MAD (116 atoms): 138 s on 16 vCPUs (Intel Xeon).", "r²SCAN+rVV10 relaxation of a slab, 5 runs (44 to 116 atoms): 81 to 466 s each on 16 vCPUs (AMD EPYC, Intel Xeon)."]}